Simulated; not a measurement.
{"formula": "Sc3Au5", "space_group": "P4/mmm", "property": "Bader charges", "method": {"name": "r²SCAN, with Bader's analysis of the density", "program": "our DFT code", "known_error": "In our tests on over 100 crystals, our DFT code's and VASP's mean charges of an element differed by 0.01 e in the median, and by about 0.3 e at most, in perchlorates, where our DFT code's match a calculation with all the electrons."}, "notes": ["Sites are numbered by element in the order of the structure's list, and are given only where an element's atoms differ by 0.05 e or more.", "A Bader charge is not an oxidation state: in a salt it's usually smaller, and in an alloy it also counts how the atoms share the space.", "Our own script averages the atoms' charges, and gives any maximum of the density on a bond between two like atoms of a non-metal or metalloid to those atoms.", "Electrons between the atoms, as in an electride, count as an atom's unless the density has a maximum there.", "The values leave out spin–orbit coupling."], "structure": {"cell": {"a": 3.523, "c": 11.988}, "sites": [["Sc", "1a", 0, 0, 0], ["Sc", "2h", 0.5, 0.5, 0.3631], ["Au", "1b", 0, 0, 0.5], ["Au", "2g", 0, 0, 0.2493], ["Au", "2h", 0.5, 0.5, 0.1198]], "relaxed_in": "r²SCAN", "starting_structure": "a calculated one, made by putting other elements into a structure from the Materials Project or the Crystallography Open Database and relaxing it with the learned potential PET-OMat"}, "values": {"mean_charges_e": {"Sc": 1.69, "Au": -1.01}, "charges_of_unlike_sites_e": {"Au1": -1.5, "Au2": -0.92, "Au3": -0.86}, "mean_basin_volumes_Å3": {"Sc": 10.5, "Au": 23.4}}, "ground_state": {"method": "r²SCAN", "program": "our DFT code", "energy_above_hull_meV_per_atom": 9, "magnetic_order": "none"}, "run_times": {"this_property": ["Our DFT code, r²SCAN single point with Bader charges (8 atoms, 588 k-points): 19 s on 4 vCPUs (AMD EPYC)."]}}